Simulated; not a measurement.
{"formula": "Co5Ga4Al", "space_group": "P4/mmm", "property": "electron–phonon coupling and superconductivity", "method": {"name": "An attempt at harmonic phonons and their coupling to the electrons by linear response in r²SCAN, without spin–orbit coupling, and then at the isotropic Eliashberg equations, with an assumed μ* of 0.13, the conventional value (arXiv:cond-mat/9604124), which we take at the phonons' root mean square energy", "program": "dft", "known_error": "In our tests on 39 superconductors it gave 0.3 to 5.5 times the measured transition temperature, and typically 1.3 times, on 20 its λ was typically 1.5 times the value inferred from experiment, and a few metals that hardly superconduct, or don't, got transitions of up to 12 K."}, "notes": ["With an eighth of the points on the mesh for the Fermi surface, λ comes out within 1%. The full mesh's density of states is within 3% of the converged one. The phonons' own mesh wasn't refined. At q = (0, 0, 0.5), q = (0.5, 0, 0.5) and q = (0.5, 0.5, 0.5) in the reciprocal axes of the cell that is given, where a distortion would double the primitive cell, the phonons are merely interpolated, so an instability there could be missed.", "The remaining notes are on the crystal's structure and ground state.", "r²SCAN can give a metal moments that are too large, or that the real one lacks, and can choose the wrong order."], "caution": "Some of these results are doubtful; see the notes after them.", "structure": {"cell": {"a": 2.877, "c": 13.994}, "sites": [["Co", "1a", 0, 0, 0], ["Co", "2g", 0, 0, 0.2005], ["Co", "2g", 0, 0, 0.4001], ["Ga", "2h", 0.5, 0.5, 0.1003], ["Ga", "2h", 0.5, 0.5, 0.3012], ["Al", "1d", 0.5, 0.5, 0.5]], "relaxed_in": "r²SCAN", "starting_structure": "a calculated one from the Alexandria database"}, "values": {"electron_phonon_coupling_lambda": null, "superconducting_temperature_K": null}, "ground_state": {"method": "r²SCAN", "program": "dft", "energy_above_hull_meV_per_atom": 0, "magnetic_order": "antiferromagnetic"}, "notes_on_the_results": {"notes": ["No value is given. The ground state has moments, which a run in PBEsol didn't keep, and this calculation is of the crystal without them.", "The run's numbers follow all the same. They may be far off.", "The DFT code relaxed the crystal again in r²SCAN, where its volume is 1.1% smaller and its cell's proportions change by 3%. Linear response gave its harmonic phonons and their coupling to the electrons, on a mesh that stands for a supercell 11 Å wide. The electrons' smearing of 0.4 eV, with which the phonons were calculated, can hide a weak charge-density wave. For the sums over the Fermi surface, the phonons and their coupling were interpolated onto a much denser mesh.", "Coupling: λ = 0.10, with 0.39 states per eV per atom at r²SCAN's Fermi level. The phonons that couple have a logarithmic mean of 20.0 meV and a root mean square of 24.0 meV, so λ⟨ω²⟩ = 55 meV². That product goes inversely as the mass of the atoms that move, so it weighs light atoms most, and compares the strength of scattering only between crystals of like masses. The highest phonon is 49.0 meV.", "Phonons under 23.3 meV give half of λ. By wavevector, the 35% of the zone that couples most strongly gives half. The three lowest of the 30 branches give 19%. By the atoms that move, Co gives 0.05, Ga gives 0.04 and Al gives 0.00.", "Transition: the isotropic Eliashberg equations give none down to 0.1 K with an assumed repulsion of μ* = 0.13, or even 0.10.", "The coupling makes the electrons 1 + λ = 1.10 times as heavy, and with that their heat capacity over the temperature is γ = 10.19 mJ/(mol K²) per formula unit. The bands alone give a plasma energy of E = 3.9 eV and a Fermi speed of v = 0.41 × 10⁶ m/s, in the mean over directions. With no isotropic transition, no gap, penetration depth or coherence length is given."]}, "run_times": {"this_property": ["r²SCAN single point, 2 runs (10 atoms): 4 s (72 k-points) and 15 s (864 k-points) on 4 vCPUs (Intel Xeon).", "r²SCAN relaxation (10 atoms, 324 k-points, 6 steps): 12 s on 4 vCPUs (Intel Xeon).", "r²SCAN DFPT electron–phonon coupling with its ground state, Boltzmann resistivity and Eliashberg equations (10 atoms, 432 k-points, 16-point q-mesh, 8,192-point fine k- and q-mesh): 18 min on 60 vCPUs (AMD EPYC).", "Together these used 18 vCPU-hours."]}}